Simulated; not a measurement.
{"formula": "Sn2S3", "space_group": "Pnma", "property": "Seebeck coefficient against doping and temperature", "of": {"carriers": "holes"}, "method": {"name": "Boltzmann equation at a constant relaxation time, on r²SCAN's bands with spin–orbit coupling and without rVV10", "program": "The DFT code and BoltzTraP2 26.3.1", "known_error": "In our tests on 18 doped crystals with gaps under 1 eV in r²SCAN, it missed 76 measured coefficients by 24 μV/K in the median, and nine in ten by under 100. Our checks add no k-points between the lines that a note describes, so a value can occasionally be off by several times what they show, above all where many bands cross near an edge, as in a supercell."}, "notes": ["Each mass is that of one parabolic band with as many holes and the same conductivity or Seebeck coefficient. Those are of the holes alone, and count the undoped crystal's own among them.", "The values without an axis are for grains of all orientations side by side.", "While one sign of carrier conducts, the coefficient depends on how the relaxation time changes with energy, and not on its length. The second set of values has scattering in proportion to the density of states, which in doped crystals missed measurements by more, nearly always falling short, and sometimes had the wrong sign.", "The highest power factor is sought among the dopings of 10¹⁷ to 10²¹ per cm³ that give the coefficient the carriers' own sign, and leave the Fermi level within 0.5 eV of the gap.", "Doping only moves the Fermi level in the static crystal's bands, which is crude at 10²¹ per cm³. Phonon drag and polarons are left out, and whether the crystal can be so doped or so heated isn't calculated."], "caution": "Some of these results are doubtful; see the notes after them.", "structure": {"cell": {"a": 8.974, "b": 3.758, "c": 14.084}, "sites": [["Sn", "4c", 0.0213, 0.25, 0.1682], ["Sn", "4c", 0.163, 0.25, 0.5517], ["S", "4c", 0.0199, 0.25, 0.3935], ["S", "4c", 0.1633, 0.25, 0.996], ["S", "4c", 0.2844, 0.25, 0.7122]], "relaxed_in": "r²SCAN+rVV10", "starting_structure": "a measured one from the Crystallography Open Database"}, "values": {"net_doping_per_cm3": [1e+18, 1e+19, 1e+20, 1e+21], "seebeck_coefficient_microvolt_per_K": {"300 K": [540, 343, 164, 31], "600 K": [618, 429, 235, 62], "900 K": [49, 427, 272, 87]}, "seebeck_coefficient_with_scattering_by_density_of_states_microvolt_per_K": {"300 K": [490, 294, 127, 23], "600 K": [588, 395, 208, 47], "900 K": [229, 420, 248, 66]}, "seebeck_coefficient_by_axis_microvolt_per_K": {"a": {"300 K": [534, 338, 164, 26], "600 K": [622, 426, 233, 52], "900 K": [396, 451, 266, 72]}, "b": {"300 K": [555, 358, 174, 41], "600 K": [629, 442, 248, 78], "900 K": [-23, 434, 290, 108]}, "c": {"300 K": [526, 329, 144, 14], "600 K": [566, 399, 204, 33], "900 K": [-368, 291, 237, 55]}}, "conductivity_over_relaxation_time_1e18_per_ohm_m_s": {"300 K": [0.031, 0.31, 2.9, 25], "600 K": [0.028, 0.28, 2.7, 24], "900 K": [0.098, 0.28, 2.6, 23]}, "conductivity_over_relaxation_time_by_axis_1e18_per_ohm_m_s": {"a": {"300 K": [0.051, 0.5, 4.5, 38], "600 K": [0.045, 0.45, 4.4, 36], "900 K": [0.1, 0.43, 4.1, 33]}, "b": {"300 K": [0.029, 0.29, 2.9, 31], "600 K": [0.03, 0.29, 3.0, 31], "900 K": [0.12, 0.32, 3.0, 31]}, "c": {"300 K": [0.013, 0.13, 1.1, 5.4], "600 K": [0.0098, 0.095, 0.89, 5.0], "900 K": [0.066, 0.09, 0.74, 4.6]}}, "undoped_seebeck_coefficient_microvolt_per_K": {"600 K": -186, "900 K": -127}, "undoped_seebeck_coefficient_with_scattering_by_density_of_states_microvolt_per_K": {"600 K": 109, "900 K": 80}, "undoped_seebeck_coefficient_by_axis_microvolt_per_K": {"a": {"600 K": 428, "900 K": 293}, "b": {"600 K": -295, "900 K": -200}, "c": {"600 K": -632, "900 K": -466}}, "undoped_conductivity_over_relaxation_time_1e18_per_ohm_m_s": {"600 K": 0.004, "900 K": 0.098}, "undoped_conductivity_over_relaxation_time_by_axis_1e18_per_ohm_m_s": {"a": {"600 K": 0.0035, "900 K": 0.087}, "b": {"600 K": 0.0049, "900 K": 0.13}, "c": {"600 K": 0.0036, "900 K": 0.08}}, "undoped_carriers_of_each_sign_per_cm3": {"600 K": 5.9e+16, "900 K": 1.6e+18}, "fermi_level_below_the_valence_band_top_eV": {"300 K": [-0.1, -0.04, 0.04, 0.24], "600 K": [-0.25, -0.13, 0.0, 0.24], "900 K": [-0.37, -0.25, -0.06, 0.23]}, "conductivity_mass_in_electron_masses": {"300 K": [0.91, 0.92, 0.99, 1.1], "600 K": [1.0, 1.0, 1.0, 1.2], "900 K": [1.1, 1.1, 1.1, 1.2]}, "seebeck_mass_in_electron_masses": {"300 K": [1.4, 1.4, 1.5, 1.0], "600 K": [1.4, 1.4, 1.4, 1.1], "900 K": [1.3, 1.3, 1.3, 1.0]}, "highest_power_factor_over_relaxation_time_1e10_W_per_m_K2_s": {"300 K": 8.0, "600 K": 17, "900 K": 25}, "doping_at_that_power_factor_per_cm3": {"300 K": 2e+20, "600 K": 2e+20, "900 K": 3e+20}, "seebeck_coefficient_at_that_power_factor_microvolt_per_K": {"300 K": 128, "600 K": 164, "900 K": 170}, "gap_of_these_bands_eV": 0.83}, "ground_state": {"method": "r²SCAN+rVV10", "program": "dft", "energy_above_hull_meV_per_atom": 0, "magnetic_order": "none"}, "notes_on_the_results": {"notes": ["The undoped crystal's own electrons and holes change the coefficient by 10 μV/K or more up to 10¹⁹ per cm³ at 900 K, and the second set's often at heavier doping and lower temperature too. Those values hang on the gap, and on giving electrons and holes the same relaxation time. r²SCAN usually makes a gap too narrow. HSE06 gives these bands a gap of 1.23 eV.", "The bands have a gap of 0.83 eV, against a gap of 0.84 eV without spin–orbit coupling.", "The sums count the calculated bands' states within 1.2 eV of the band edges, with BoltzTraP2's limit on the Fermi function's argument (fd._FD_XMAX) set to 60. For the second set, our script finds the mean squared velocity at each energy in bins of 0.005 meV, on up to eight randomly shifted k-meshes.", "BoltzTraP2 interpolated the bands from 909 k-points that symmetry leaves distinct, and misses further points near the edges by about 1 meV. The crystal's lattice planes lie up to 14.1 Å apart, so each k-point near a band edge was put on a line of 16 across the zone, at right angles to those planes. As a check, the sums were repeated with lines of half as many, and with a Fourier series that is smoother from one line to the next, each time with other random shifts. That changes the given tables of Seebeck coefficients and conductivities by 4% or less, with a coefficient's size taken as at least 86 μV/K and at most 500.", "The undoped values hang on the gap, and the coefficient above all on the assumption that electrons and holes have the same relaxation time. At 600 and 900 K the two sets disagree even in its sign, so the bands alone don't settle it. At 600 K they hold only for a perfect crystal, since a real one's defects can outnumber so few carriers. At 300 K so few carriers cross the gap that they aren't given.", "The remaining notes are on the crystal's structure and ground state.", "At its size, the gap in r²SCAN+rVV10 is typically 20 to 40% too narrow, by our tests, and can be under half the real one."]}, "run_times": {"this_property": ["r²SCAN single point, 2 runs (20 atoms): 13 s (20 k-points) and 23 s (84 k-points) on 4 vCPUs (AMD EPYC).", "r²SCAN single point with band energies, 3 runs (20 atoms, 48 k-points): from 8 s (bands at 18 k-points) to 13 s (bands at 75 k-points) on 16 vCPUs (AMD EPYC), summing to 31 s.", "r²SCAN single point with band energies (20 atoms, 48 k-points, bands at 5 k-points): 23 s on 4 vCPUs (AMD EPYC).", "r²SCAN+SOC single point with band energies, 6 runs (20 atoms, 42 k-points): from 29 s (bands at 24 k-points) to 5.5 min (bands at 207 k-points) on 16 vCPUs, summing to 18 min.", "BoltzTraP2, band interpolation and Boltzmann transport, 3 runs (20 atoms, 9 bands): from 7 s (476 irreducible k-points) to 16 s (909 irreducible k-points) on 4 vCPUs (AMD EPYC), summing to 39 s.", "Together these used 5.0 vCPU-hours."]}}